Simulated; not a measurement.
{"formula": "Cu2CdSnSe4", "space_group": "I-42m", "property": "each d shell's own U and V, and the gap and moments with them", "method": {"name": "linear response for U and V in r²SCAN, starting from the crystal as relaxed in r²SCAN", "program": "dft", "settings": {"element": "Cu"}, "run_in": "r²SCAN+U+V", "as_run": ["Linear response in the DFT code, in r²SCAN, gives this crystal no U. Cu has a full d shell, with every orbital at least 97% filled, and a full shell barely responds to a shift of its levels, so that a U from it would mean nothing."], "in_general": "U, the repulsion within a d shell, and V, that with the ligands' p shells, come from their occupations' response to shifted levels, self-consistently in r²SCAN, on the ground state's structure and magnetic order. A U belongs to its functional and orbitals, here the 2+ ions'. Gaps missed measured ones by 0.4 eV on average in chlorides, bromides and chalcogenides, and 1 in oxides. MnF₂'s is over 3 eV too narrow. The DFT code calculates the states, their responses and each U and V. Our own scripts take means, gaps and orbitals' shares from its outputs, and the middle of any V that it gives only as a range."}, "structure": {"cell": {"a": 5.853, "c": 11.467}, "sites": [["Cu", "4d", 0, 0.5, 0.25], ["Cd", "2a", 0, 0, 0], ["Sn", "2b", 0, 0, 0.5], ["Se", "8i", 0.2441, 0.2441, 0.3595]], "relaxed_in": "r²SCAN", "starting_structure": "a measured one from the Crystallography Open Database"}, "values": {"mean_U_by_linear_response_in_r²SCAN_in_eV": null, "mean_V_to_the_ligands_by_linear_response_in_r²SCAN_in_eV": null, "band_gap_by_r²SCAN+U+V_in_eV": null, "band_gap_by_r²SCAN+U_with_its_own_U_and_no_V_in_eV": null, "largest_moment_of_an_atom_by_r²SCAN+U+V_in_μB": null}, "notes_on_the_results": {"notes": ["Linear response in the DFT code, in r²SCAN, gives this crystal no U. Cu has a full d shell, with every orbital at least 97% filled, and a full shell barely responds to a shift of its levels, so that a U from it would mean nothing."]}, "run_times": {"this_calculation": ["r²SCAN+U+V ground state (8 atoms, 16 k-points): 2 s on 16 vCPUs (AMD EPYC)."]}}